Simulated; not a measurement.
{"formula": "Pd(SO4)2", "space_group": "C2/m", "property": "infrared spectrum", "method": {"name": "r²SCAN+rVV10, from the harmonic vibrations at Γ and the Born charges, with the response to a field in r²SCAN", "program": "dft", "known_error": "In our tests of r²SCAN on 200 measured infrared and Raman lines of 41 crystals, half of the frequencies were within 1.6% and nine in ten within 7%, soft ones worst, but no intensity was compared with a measurement."}, "notes": ["By symmetry, the optical modes are 9Ag + 6Bg, seen in Raman spectra alone; and 6Au + 9Bu, seen in infrared spectra alone.", "Only a few kinds of bond are examined in naming a mode's motion, so it may also stretch others.", "The lines are at their harmonic, transverse frequencies. Stability away from Γ wasn't calculated. Intensities are areas, averaged over directions and for a mole of the formula as it's written. A relative one has the largest as 100, and is null where symmetry forbids the line. Brackets give the direction of the field that is absorbed. Only the main shares of the kinetic energy are given.", "The remaining notes are on the crystal's structure and ground state.", "In our tests on compounds of Rh, Ir, Pd, Pt or Au with oxygen or a halogen, the gap in r²SCAN+rVV10 was typically 30 to 50% narrower than HSE06's, which may itself be too wide."], "caution": "The crystal's structure or ground state is in some doubt; see the notes after the results.", "values": {"infrared_active_lines": 15, "strongest_line_cm-1": 967, "its_intensity_km_per_mol": 2936, "total_intensity_km_per_mol": 7945, "highest_polar_longitudinal_frequency_cm-1": 1349, "lines": [{"frequency_cm-1": 85, "symmetry": "Bg", "relative_intensity": null, "raman_active": true, "kinetic_energy": "O 75%, S 25%", "motion": "shifts SO₄ groups"}, {"frequency_cm-1": 138, "symmetry": "Au (∥ b)", "relative_intensity": 0, "raman_active": false, "kinetic_energy": "O 66%, Pd 28%"}, {"frequency_cm-1": 171, "symmetry": "Ag", "relative_intensity": null, "raman_active": true, "kinetic_energy": "O 79%, S 21%", "motion": "shifts SO₄ groups"}, {"frequency_cm-1": 173, "symmetry": "Bg", "relative_intensity": null, "raman_active": true, "kinetic_energy": "O 93%", "motion": "turns SO₄ groups"}, {"frequency_cm-1": 219, "symmetry": "Bu (⊥ b)", "relative_intensity": 4, "raman_active": false, "kinetic_energy": "O 93%", "motion": "turns SO₄ groups"}, {"frequency_cm-1": 221, "symmetry": "Ag", "relative_intensity": null, "raman_active": true, "kinetic_energy": "O 76%, S 24%", "motion": "shifts SO₄ groups"}, {"frequency_cm-1": 250, "symmetry": "Au (∥ b)", "relative_intensity": 0, "raman_active": false, "kinetic_energy": "O 92%", "motion": "turns SO₄ groups"}, {"frequency_cm-1": 287, "symmetry": "Ag", "relative_intensity": null, "raman_active": true, "kinetic_energy": "O 75%, S 25%", "motion": "shifts SO₄ groups"}, {"frequency_cm-1": 296, "symmetry": "Bu (⊥ b)", "relative_intensity": 20, "raman_active": false, "kinetic_energy": "Pd 57%, O 35%"}, {"frequency_cm-1": 310, "symmetry": "Bg", "relative_intensity": null, "raman_active": true, "kinetic_energy": "O 96%", "motion": "bends SO₄ groups"}, {"frequency_cm-1": 358, "symmetry": "Au (∥ b)", "relative_intensity": 0, "raman_active": false, "kinetic_energy": "O 91%", "motion": "bends SO₄ groups"}, {"frequency_cm-1": 378, "symmetry": "Bg", "relative_intensity": null, "raman_active": true, "kinetic_energy": "O 88%", "motion": "turns SO₄ groups"}, {"frequency_cm-1": 403, "symmetry": "Au (∥ b)", "relative_intensity": 0, "raman_active": false, "kinetic_energy": "O 56%, S 27%, Pd 17%"}, {"frequency_cm-1": 428, "symmetry": "Bu (⊥ b)", "relative_intensity": 2, "raman_active": false, "kinetic_energy": "Pd 50%, O 33%, S 17%"}, {"frequency_cm-1": 541, "symmetry": "Ag", "relative_intensity": null, "raman_active": true, "kinetic_energy": "O 75%, S 25%", "motion": "bends SO₄ groups"}, {"frequency_cm-1": 542, "symmetry": "Bu (⊥ b)", "relative_intensity": 2, "raman_active": false, "kinetic_energy": "O 72%, S 24%", "motion": "bends SO₄ groups"}, {"frequency_cm-1": 559, "symmetry": "Ag", "relative_intensity": null, "raman_active": true, "kinetic_energy": "O 95%", "motion": "bends SO₄ groups"}, {"frequency_cm-1": 577, "symmetry": "Bu (⊥ b)", "relative_intensity": 42, "raman_active": false, "kinetic_energy": "O 93%", "motion": "bends SO₄ groups"}, {"frequency_cm-1": 585, "symmetry": "Bg", "relative_intensity": null, "raman_active": true, "kinetic_energy": "O 89%", "motion": "bends SO₄ groups"}, {"frequency_cm-1": 594, "symmetry": "Au (∥ b)", "relative_intensity": 2, "raman_active": false, "kinetic_energy": "O 89%", "motion": "bends SO₄ groups"}, {"frequency_cm-1": 633, "symmetry": "Bu (⊥ b)", "relative_intensity": 49, "raman_active": false, "kinetic_energy": "O 64%, S 30%", "motion": "bends SO₄ groups"}, {"frequency_cm-1": 657, "symmetry": "Ag", "relative_intensity": null, "raman_active": true, "kinetic_energy": "O 80%, S 20%", "motion": "bends SO₄ groups"}, {"frequency_cm-1": 900, "symmetry": "Au (∥ b)", "relative_intensity": 6, "raman_active": false, "kinetic_energy": "O 62%, S 37%", "motion": "stretches S–O antisymmetrically"}, {"frequency_cm-1": 902, "symmetry": "Ag", "relative_intensity": null, "raman_active": true, "kinetic_energy": "O 94%", "motion": "stretches S–O"}, {"frequency_cm-1": 903, "symmetry": "Bu (⊥ b)", "relative_intensity": 17, "raman_active": false, "kinetic_energy": "O 92%", "motion": "stretches S–O"}, {"frequency_cm-1": 947, "symmetry": "Bg", "relative_intensity": null, "raman_active": true, "kinetic_energy": "O 58%, S 42%", "motion": "stretches S–O antisymmetrically"}, {"frequency_cm-1": 967, "symmetry": "Bu (⊥ b)", "relative_intensity": 100, "raman_active": false, "kinetic_energy": "O 72%, S 28%", "motion": "stretches S–O antisymmetrically"}, {"frequency_cm-1": 1022, "symmetry": "Ag", "relative_intensity": null, "raman_active": true, "kinetic_energy": "O 66%, S 34%", "motion": "stretches S–O antisymmetrically"}, {"frequency_cm-1": 1320, "symmetry": "Ag", "relative_intensity": null, "raman_active": true, "kinetic_energy": "O 61%, S 39%", "motion": "stretches S–O antisymmetrically"}, {"frequency_cm-1": 1321, "symmetry": "Bu (⊥ b)", "relative_intensity": 26, "raman_active": false, "kinetic_energy": "O 61%, S 39%", "motion": "stretches S–O antisymmetrically"}]}, "structure": {"cell": {"a": 9.518, "b": 6.59, "c": 4.55, "beta": 100.8}, "sites": [["Pd", "2a", 0, 0, 0], ["S", "4i", 0.1966, 0, 0.6576], ["O", "4i", 0.1748, 0, 0.321], ["O", "4i", 0.3467, 0, 0.7636], ["O", "8j", 0.115, 0.1754, 0.7654]], "relaxed_in": "r²SCAN+rVV10", "starting_structure": "a calculated one from the Alexandria database"}, "ground_state": {"method": "r²SCAN+rVV10", "program": "dft", "energy_above_hull_meV_per_atom": 0, "magnetic_order": "none"}, "notes_on_the_results": {"notes": ["The Born charges, as means over directions and each element's atoms, are 2.77 for Pd, 3.55 for S and −1.23 for O. A line's dipole needn't follow from the mean Born charges, since their principal values run from 1.00 to 4.72 for Pd, from 1.55 to 6.97 for S and from −3.50 to −0.29 for O.", "The remaining notes are on the crystal's structure and ground state.", "Learned potentials relaxed some other structures of this formula and put them higher, and DFT didn't calculate them, so one may still be lower."]}, "run_times": {"this_property": ["r²SCAN+rVV10 finite-difference Γ-point phonons with their ground state (11 atoms, 105 k-points): 33 s on 16 vCPUs (AMD EPYC).", "r²SCAN DFPT permittivity and Born charges with their ground state (11 atoms, 105 k-points, further k-points of its own for the field's response): 18 s on 16 vCPUs (AMD EPYC).", "Together these used 14 vCPU-minutes."]}}